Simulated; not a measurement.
{"material": "monolayer MoSi₂N₄ on 1T-TaS₂", "family": "contacts to monolayer semiconductors", "design": {"channel": "MoSi2N4", "contact": "1T-TaS2", "face": null}, "system": "monolayer MoSi₂N₄ on 1T-TaS₂", "channel": "MoSi₂N₄", "contact": "1T-TaS₂", "contact_structure": "1T", "contact_face": "(0001)", "method": "One unstrained sheet on a slab of the contact, relaxed in r²SCAN+rVV10 by our DFT code, with 0.1 eV of Gaussian smearing, from a structure that the learned potential PET-MAD had chosen and relaxed. The free sheet's HSE06 band edges, with spin–orbit shifts from r²SCAN in VASP, are placed by the electrostatic potential at the sheet's innermost atoms. The values are the cells' weighted mean.", "check_against_measurements": {"summary": "Against published spectra of 18 monolayers on clean conductors (such as those of Bruix et al.), hole barriers were 0.20 eV off (root mean square, and 0.64 at worst), and the change from one channel to another 0.13 eV off, while three monolayer transistors' electron barriers (Xing et al. and Liu et al.) were 0.16 to 0.63 eV under the calculated ones. The change from one contact to another is much less sure: in those spectra it was 0.23 eV off, no better than predicting no change (0.20), and in devices, mostly of thicker flakes that were calculated as one sheet, it was 0.34 eV off against 0.42, a gain that rests on one laboratory's series, with only 5 of 14 large calculated changes measured at half their size or more. One more measured contact gave no result, as its relaxation didn't settle. A later comparison, with one spectrum each of MoSSe, WSSe, PtTe₂, phosphorene, arsenene and PbI₂ (such as that of Sakano et al.), was worse: their hole barriers were 0.38 eV off (0.73 for phosphorene), and a change of channel 0.41 eV, against 0.73 for predicting none. Beyond those, only the dichalcogenides of Mo and W, PtSe₂, InSe and GaSe were compared. The other properties, the metallic compounds and most of the other contacts weren't.", "properties": {"electron barrier": {"bar": "missed, with an error of 0.23 eV in a change of contact in spectra, against 0.20 for predicting no change, though it met the bar in devices and, over all the spectra, for a change of channel", "least_change_taken_as_resolved": "0.45 eV"}, "hole barrier": {"bar": "missed, with an error of 0.23 eV in a change of contact in spectra, against 0.20 for predicting no change, though it met the bar in devices and, over all the spectra, for a change of channel", "least_change_taken_as_resolved": "0.45 eV"}}, "failed": {"a barrier's change between two contacts, against spectra": "an error in a change of 0.23 eV, against a bar of 0.40 and 0.20 for predicting no change, though it beat that against devices"}}, "limits": "This is an ideal, clean and static contact to an undoped sheet, unlike a metal that is evaporated straight onto one. The free sheet's edges are moved rigidly, which leaves out the contact's screening of the gap and the mixing of their states. Barriers read from transistors can be far lower. Only pure Fe, Co and Ni have spin, and no charge density wave is looked for, though a contact's free top layer can relax into one. The sheet can shift one thin slab's work function by up to about 0.3 eV.", "definitions": "The electron barrier is the sheet's conduction edge less the Fermi level, and the hole barrier the Fermi level less its valence edge. The spacing is between the two facing planes of atoms. The work of separation parts the two without letting either relax.", "free_sheet": {"structure": "MoSi₂N₄ type (α₁)", "lattice_A": [2.889, 2.889], "ionisation_energy_eV": 5.873, "electron_affinity_eV": 3.496}, "values": {"electron_barrier_eV": 1.566, "hole_barrier_eV": 0.811, "work_function_of_slab_underside_eV": 5.195, "vacuum_level_change_on_adding_sheet_eV": -0.131, "rigid_work_of_separation_J_per_m2": 0.313, "spacing_between_outer_planes_A": 3.239}, "cells": [{"contact_thickness": "2 layers", "contact_strains": [-0.0087, -0.0087], "area_A2": 28.92, "weight": 0.785, "values": {"electron_barrier_eV": 1.527, "hole_barrier_eV": 0.85, "work_function_of_slab_underside_eV": 5.188, "vacuum_level_change_on_adding_sheet_eV": -0.162, "rigid_work_of_separation_J_per_m2": 0.316, "spacing_between_outer_planes_A": 3.237}, "largest_force_eV_per_A": 0.013, "structure_from_learned_potential": {"cell_A": [[5.779, 0.0, 0.0], [-2.889, 5.004, 0.0], [0.0, 0.0, 33.599]], "symbols": ["Mo", "N", "Si", "N", "N", "Si", "N", "Mo", "N", "Si", "N", "N", "Si", "N", "Mo", "N", "Si", "N", "N", "Si", "N", "Mo", "N", "Si", "N", "N", "Si", "N", "S", "S", "S", "Ta", "Ta", "Ta", "S", "S", "S", "S", "S", "S", "Ta", "Ta", "Ta", "S", "S", "S"], "positions_A": [[1.943, 4.762, 23.098], [1.943, 6.432, 24.359], [1.944, 6.431, 26.094], [3.389, 5.597, 26.599], [1.943, 6.433, 21.84], [1.945, 6.432, 20.101], [3.391, 5.602, 19.612], [0.499, 7.265, 23.099], [0.498, 8.934, 24.359], [0.499, 8.933, 26.094], [1.944, 8.099, 26.599], [0.498, 8.935, 21.84], [0.499, 8.937, 20.101], [1.941, 8.1, 19.61], [4.834, 4.763, 23.098], [4.833, 6.432, 24.359], [4.833, 6.431, 26.094], [6.278, 5.597, 26.599], [4.834, 6.434, 21.839], [4.837, 6.435, 20.099], [6.28, 5.597, 19.609], [3.389, 7.265, 23.098], [3.388, 8.934, 24.359], [3.388, 8.933, 26.094], [4.834, 8.1, 26.599], [3.388, 8.934, 21.838], [3.389, 8.933, 20.097], [4.834, 8.102, 19.606], [0.04, -0.043, 16.279], [2.893, 1.649, 16.278], [0.045, 3.341, 16.28], [0.913, 1.65, 14.748], [3.92, 3.257, 14.749], [1.026, 5.051, 14.745], [4.843, 1.654, 13.157], [1.956, 3.318, 13.256], [-0.935, 4.988, 13.254], [0.0, 0.0, 10.058], [2.889, 1.668, 10.058], [0.0, 3.336, 10.058], [0.963, 1.668, 8.534], [3.852, 3.336, 8.534], [0.963, 5.004, 8.534], [4.816, 1.668, 7.0], [1.926, 3.336, 7.0], [-0.963, 5.004, 7.0]]}, "structure_after_dft": {"cell_A": [[5.779, 0.0, 0.0], [-2.889, 5.004, 0.0], [0.0, 0.0, 33.599]], "symbols": ["Mo", "N", "Si", "N", "N", "Si", "N", "Mo", "N", "Si", "N", "N", "Si", "N", "Mo", "N", "Si", "N", "N", "Si", "N", "Mo", "N", "Si", "N", "N", "Si", "N", "S", "S", "S", "Ta", "Ta", "Ta", "S", "S", "S", "S", "S", "S", "Ta", "Ta", "Ta", "S", "S", "S"], "positions_A": [[1.942, 4.761, 23.01], [1.942, 6.429, 24.254], [1.942, 6.429, 25.989], [3.387, 5.595, 26.485], [1.942, 6.429, 21.766], [1.942, 6.429, 20.032], [3.388, 5.597, 19.542], [0.498, 7.263, 23.01], [0.498, 8.932, 24.254], [0.498, 8.931, 25.988], [1.942, 8.097, 26.485], [0.496, 8.931, 21.765], [0.496, 8.932, 20.031], [1.939, 8.096, 19.539], [4.831, 4.761, 23.009], [4.831, 6.429, 24.254], [4.831, 6.429, 25.988], [6.276, 5.595, 26.485], [4.833, 6.43, 21.764], [4.833, 6.43, 20.03], [6.277, 5.593, 19.537], [3.387, 7.263, 23.009], [3.386, 8.931, 24.254], [3.387, 8.931, 25.988], [4.831, 8.097, 26.485], [3.387, 8.93, 21.764], [3.386, 8.93, 20.029], [4.831, 8.098, 19.532], [0.001, -0.008, 16.299], [2.894, 1.664, 16.303], [0.008, 3.334, 16.3], [0.967, 1.662, 14.772], [3.858, 3.331, 14.77], [0.966, 5.002, 14.766], [4.821, 1.664, 13.239], [1.931, 3.331, 13.24], [-0.96, 5.0, 13.239], [0.0, 0.0, 10.326], [2.889, 1.668, 10.326], [0.0, 3.336, 10.326], [0.963, 1.668, 8.797], [3.852, 3.336, 8.797], [0.963, 5.004, 8.797], [4.816, 1.668, 7.264], [1.926, 3.336, 7.264], [-0.963, 5.004, 7.264]]}}, {"contact_thickness": "2 layers", "contact_strains": [0.0318, 0.0318], "area_A2": 93.98, "weight": 0.215, "values": {"electron_barrier_eV": 1.71, "hole_barrier_eV": 0.667, "work_function_of_slab_underside_eV": 5.224, "vacuum_level_change_on_adding_sheet_eV": -0.018, "rigid_work_of_separation_J_per_m2": 0.3, "spacing_between_outer_planes_A": 3.247}, "largest_force_eV_per_A": 0.013, "structure_from_learned_potential": {"cell_A": [[-2.889, 10.009, 0.0], [-7.223, -7.507, 0.0], [0.0, 0.0, 33.376]], "symbols": ["Mo", "N", "Si", "N", "N", "Si", "N", "Mo", "N", "Si", "N", "N", "Si", "N", "Mo", "N", "Si", "N", "N", "Si", "N", "Mo", "N", "Si", "N", "N", "Si", "N", "Mo", "N", "Si", "N", "N", "Si", "N", "Mo", "N", "Si", "N", "N", "Si", "N", "Mo", "N", "Si", "N", "N", "Si", "N", "Mo", "N", "Si", "N", "N", "Si", "N", "Mo", "N", "Si", "N", "N", "Si", "N", "Mo", "N", "Si", "N", "N", "Si", "N", "Mo", "N", "Si", "N", "N", "Si", "N", "Mo", "N", "Si", "N", "N", "Si", "N", "Mo", "N", "Si", "N", "N", "Si", "N", "S", "S", "S", "S", "S", "S", "S", "S", "S", "Ta", "Ta", "Ta", "Ta", "Ta", "Ta", "Ta", "Ta", "Ta", "S", "S", "S", "S", "S", "S", "S", "S", "S", "S", "S", "S", "S", "S", "S", "S", "S", "S", "Ta", "Ta", "Ta", "Ta", "Ta", "Ta", "Ta", "Ta", "Ta", "S", "S", "S", "S", "S", "S", "S", "S", "S"], "positions_A": [[-12.02, -0.822, 22.876], [-12.022, 0.847, 24.135], [-12.022, 0.845, 25.87], [-10.576, 0.012, 26.375], [-12.022, 0.847, 21.614], [-12.021, 0.846, 19.874], [-10.575, 0.013, 19.384], [-13.466, 1.68, 22.873], [-13.466, 3.348, 24.134], [-13.466, 3.347, 25.869], [-12.021, 2.514, 26.375], [-13.466, 3.349, 21.61], [-13.464, 3.349, 19.867], [-12.018, 2.512, 19.38], [-14.909, 4.182, 22.873], [-14.91, 5.85, 24.135], [-14.91, 5.85, 25.87], [-13.465, 5.016, 26.375], [-14.909, 5.852, 21.614], [-14.906, 5.854, 19.875], [-13.463, 5.019, 19.38], [-10.577, 1.679, 22.874], [-10.578, 3.348, 24.135], [-10.577, 3.347, 25.87], [-9.132, 2.514, 26.376], [-10.577, 3.348, 21.614], [-10.574, 3.345, 19.875], [-9.126, 2.514, 19.387], [-12.021, 4.181, 22.872], [-12.022, 5.85, 24.135], [-12.021, 5.85, 25.87], [-10.576, 5.016, 26.375], [-12.021, 5.851, 21.614], [-12.018, 5.85, 19.873], [-10.572, 5.013, 19.386], [-13.465, 6.684, 22.874], [-13.466, 8.353, 24.136], [-13.466, 8.352, 25.87], [-12.021, 7.518, 26.375], [-13.466, 8.354, 21.615], [-13.463, 8.354, 19.876], [-12.02, 7.519, 19.384], [-9.132, 4.181, 22.876], [-9.133, 5.85, 24.137], [-9.132, 5.85, 25.871], [-7.687, 5.016, 26.376], [-9.134, 5.851, 21.619], [-9.132, 5.85, 19.882], [-7.685, 5.017, 19.397], [-10.577, 6.684, 22.875], [-10.577, 8.353, 24.136], [-10.577, 8.352, 25.87], [-9.132, 7.518, 26.376], [-10.577, 8.354, 21.616], [-10.576, 8.354, 19.876], [-9.133, 7.516, 19.387], [-12.021, 9.186, 22.875], [-12.022, 10.855, 24.136], [-12.022, 10.854, 25.87], [-10.576, 10.021, 26.375], [-12.022, 10.855, 21.616], [-12.019, 10.854, 19.876], [-10.575, 10.022, 19.384], [-6.241, 4.182, 22.876], [-6.243, 5.851, 24.137], [-6.243, 5.85, 25.871], [-4.798, 5.016, 26.376], [-6.242, 5.852, 21.619], [-6.241, 5.853, 19.882], [-4.798, 5.022, 19.387], [-7.687, 6.684, 22.876], [-7.688, 8.354, 24.135], [-7.688, 8.352, 25.87], [-6.242, 7.519, 26.376], [-7.689, 8.354, 21.615], [-7.689, 8.354, 19.876], [-6.246, 7.519, 19.386], [-9.132, 9.187, 22.874], [-9.132, 10.855, 24.135], [-9.132, 10.854, 25.87], [-7.687, 10.021, 26.375], [-9.132, 10.856, 21.614], [-9.13, 10.857, 19.874], [-7.688, 10.022, 19.38], [-10.576, 11.688, 22.876], [-10.577, 13.357, 24.137], [-10.577, 13.356, 25.871], [-9.131, 12.523, 26.376], [-10.576, 13.357, 21.619], [-10.573, 13.357, 19.882], [-9.128, 12.528, 19.386], [-1.921, 6.68, 16.048], [-4.33, 4.171, 16.049], [-0.964, 3.35, 16.049], [-6.74, 1.668, 16.05], [-3.366, 0.841, 16.049], [-0.001, 0.011, 16.049], [-5.768, -1.658, 16.049], [-5.285, 7.516, 16.048], [-7.7, 5.013, 16.049], [-2.412, 4.736, 14.575], [-4.82, 2.226, 14.577], [-1.447, 1.404, 14.577], [-7.222, -0.274, 14.575], [-3.847, -1.105, 14.577], [-3.366, 8.073, 14.575], [-6.261, -3.603, 14.581], [-5.775, 5.567, 14.581], [-8.187, 3.064, 14.581], [-7.701, -2.22, 13.118], [-2.888, 2.787, 13.118], [-6.736, -5.553, 13.123], [-5.291, 0.281, 13.117], [-1.919, -0.547, 13.119], [-8.66, 1.12, 13.119], [-4.328, -3.054, 13.122], [-3.849, 6.125, 13.118], [-6.257, 3.621, 13.122], [-1.926, 6.672, 9.925], [-4.334, 4.17, 9.925], [-0.963, 3.336, 9.925], [-6.742, 1.668, 9.925], [-3.371, 0.834, 9.925], [0.0, 0.0, 9.925], [-5.779, -1.668, 9.925], [-5.297, 7.507, 9.925], [-7.705, 5.004, 9.925], [-2.408, 4.726, 8.464], [-4.816, 2.224, 8.464], [-1.445, 1.39, 8.464], [-7.223, -0.278, 8.464], [-3.852, -1.112, 8.464], [-3.371, 8.063, 8.464], [-6.26, -3.614, 8.464], [-5.779, 5.56, 8.464], [-8.186, 3.058, 8.464], [-7.705, -2.224, 7.0], [-2.889, 2.78, 7.0], [-6.742, -5.56, 7.0], [-5.297, 0.278, 7.0], [-1.926, -0.556, 7.0], [-8.668, 1.112, 7.0], [-4.334, -3.058, 7.0], [-3.852, 6.116, 7.0], [-6.26, 3.614, 7.0]]}, "structure_after_dft": {"cell_A": [[-2.889, 10.009, 0.0], [-7.223, -7.507, 0.0], [0.0, 0.0, 33.376]], "symbols": ["Mo", "N", "Si", "N", "N", "Si", "N", "Mo", "N", "Si", "N", "N", "Si", "N", "Mo", "N", "Si", "N", "N", "Si", "N", "Mo", "N", "Si", "N", "N", "Si", "N", "Mo", "N", "Si", "N", "N", "Si", "N", "Mo", "N", "Si", "N", "N", "Si", "N", "Mo", "N", "Si", "N", "N", "Si", "N", "Mo", "N", "Si", "N", "N", "Si", "N", "Mo", "N", "Si", "N", "N", "Si", "N", "Mo", "N", "Si", "N", "N", "Si", "N", "Mo", "N", "Si", "N", "N", "Si", "N", "Mo", "N", "Si", "N", "N", "Si", "N", "Mo", "N", "Si", "N", "N", "Si", "N", "S", "S", "S", "S", "S", "S", "S", "S", "S", "Ta", "Ta", "Ta", "Ta", "Ta", "Ta", "Ta", "Ta", "Ta", "S", "S", "S", "S", "S", "S", "S", "S", "S", "S", "S", "S", "S", "S", "S", "S", "S", "S", "Ta", "Ta", "Ta", "Ta", "Ta", "Ta", "Ta", "Ta", "Ta", "S", "S", "S", "S", "S", "S", "S", "S", "S"], "positions_A": [[-12.024, -0.829, 22.767], [-12.024, 0.839, 24.01], [-12.024, 0.839, 25.745], [-10.58, 0.005, 26.242], [-12.024, 0.838, 21.519], [-12.025, 0.838, 19.783], [-10.579, 0.006, 19.29], [-13.469, 1.673, 22.765], [-13.468, 3.341, 24.009], [-13.469, 3.341, 25.744], [-12.024, 2.507, 26.241], [-13.469, 3.341, 21.517], [-13.468, 3.341, 19.78], [-12.023, 2.506, 19.287], [-14.913, 4.175, 22.765], [-14.912, 5.843, 24.011], [-14.913, 5.843, 25.746], [-13.469, 5.009, 26.242], [-14.912, 5.844, 21.522], [-14.911, 5.846, 19.787], [-13.468, 5.011, 19.288], [-10.58, 1.672, 22.766], [-10.58, 3.34, 24.011], [-10.58, 3.341, 25.746], [-9.135, 2.507, 26.242], [-10.579, 3.339, 21.521], [-10.578, 3.338, 19.786], [-9.13, 2.506, 19.296], [-12.024, 4.174, 22.764], [-12.024, 5.842, 24.011], [-12.024, 5.843, 25.745], [-10.58, 5.009, 26.242], [-12.024, 5.843, 21.52], [-12.023, 5.842, 19.785], [-10.577, 5.005, 19.296], [-13.468, 6.677, 22.766], [-13.469, 8.345, 24.011], [-13.469, 8.345, 25.746], [-12.024, 7.511, 26.242], [-13.468, 8.346, 21.522], [-13.469, 8.346, 19.787], [-12.024, 7.511, 19.291], [-9.135, 4.174, 22.769], [-9.135, 5.843, 24.013], [-9.135, 5.843, 25.747], [-7.69, 5.009, 26.243], [-9.136, 5.842, 21.527], [-9.136, 5.84, 19.794], [-7.69, 5.009, 19.306], [-10.58, 6.677, 22.768], [-10.58, 8.345, 24.012], [-10.58, 8.345, 25.746], [-9.135, 7.512, 26.243], [-10.581, 8.345, 21.523], [-10.581, 8.344, 19.79], [-9.138, 7.507, 19.302], [-12.024, 9.179, 22.767], [-12.024, 10.847, 24.012], [-12.024, 10.848, 25.746], [-10.579, 10.014, 26.242], [-12.024, 10.846, 21.522], [-12.023, 10.847, 19.788], [-10.578, 10.012, 19.293], [-6.245, 4.175, 22.768], [-6.245, 5.844, 24.012], [-6.246, 5.843, 25.747], [-4.801, 5.009, 26.242], [-6.246, 5.844, 21.525], [-6.246, 5.845, 19.792], [-4.802, 5.013, 19.296], [-7.69, 6.677, 22.769], [-7.69, 8.346, 24.012], [-7.69, 8.346, 25.746], [-6.246, 7.511, 26.242], [-7.692, 8.346, 21.523], [-7.693, 8.345, 19.789], [-6.25, 7.511, 19.295], [-9.135, 9.18, 22.767], [-9.134, 10.848, 24.011], [-9.135, 10.848, 25.746], [-7.69, 10.014, 26.242], [-9.135, 10.847, 21.522], [-9.134, 10.848, 19.788], [-7.692, 10.013, 19.289], [-10.579, 11.681, 22.768], [-10.579, 13.349, 24.013], [-10.579, 13.35, 25.747], [-9.134, 12.516, 26.243], [-10.579, 13.349, 21.527], [-10.578, 13.35, 19.794], [-9.132, 12.519, 19.3], [-1.894, 6.685, 16.175], [-4.291, 4.132, 15.967], [-0.964, 3.344, 16.012], [-6.755, 1.626, 16.167], [-3.367, 0.838, 16.016], [-0.004, 0.006, 16.009], [-5.8, -1.635, 16.164], [-5.277, 7.562, 15.966], [-7.755, 4.994, 15.954], [-2.24, 4.906, 14.577], [-4.984, 2.056, 14.584], [-1.446, 1.397, 14.444], [-7.235, -0.282, 14.575], [-4.078, -1.05, 14.578], [-3.137, 8.006, 14.58], [-6.329, -3.377, 14.577], [-5.769, 5.562, 14.72], [-8.119, 2.829, 14.579], [-7.698, -2.19, 12.986], [-2.929, 2.82, 13.194], [-6.693, -5.543, 13.194], [-5.33, 0.272, 12.998], [-1.937, -0.601, 13.193], [-8.644, 1.093, 12.99], [-4.33, -3.055, 13.149], [-3.853, 6.12, 13.144], [-6.258, 3.618, 13.148], [-1.926, 6.672, 10.183], [-4.334, 4.17, 10.183], [-0.963, 3.336, 10.183], [-6.742, 1.668, 10.183], [-3.371, 0.834, 10.183], [0.0, 0.0, 10.183], [-5.779, -1.668, 10.183], [-5.297, 7.507, 10.183], [-7.705, 5.004, 10.183], [-2.408, 4.726, 8.711], [-4.816, 2.224, 8.711], [-1.445, 1.39, 8.711], [-7.223, -0.278, 8.711], [-3.852, -1.112, 8.711], [-3.371, 8.063, 8.711], [-6.26, -3.614, 8.711], [-5.779, 5.56, 8.711], [-8.186, 3.058, 8.711], [-7.705, -2.224, 7.236], [-2.889, 2.78, 7.236], [-6.742, -5.56, 7.236], [-5.297, 0.278, 7.236], [-1.926, -0.556, 7.236], [-8.668, 1.112, 7.236], [-4.334, -3.058, 7.236], [-3.852, 6.116, 7.236], [-6.26, 3.614, 7.236]]}}], "notes_on_the_results": {"notes": ["in the second cell, the contact's top layer has distorted, by up to 0.24 Å, as in a charge density wave that fits this cell or by the sheet's pull, while the slab's bottom was held flat, so the barriers and the step in the vacuum level include any change that this makes in the contact"]}, "run_times": ["starting structure from the learned potential PET-MAD, 2 runs (46 to 145 atoms): 49 to 102 s each on 16 vCPUs (AMD EPYC).", "r²SCAN+rVV10 relaxation in our DFT code (46 atoms): 316 s on 16 vCPUs (Intel Xeon).", "r²SCAN+rVV10 single point in our DFT code (46 atoms): 99 s on 16 vCPUs (Intel Xeon).", "r²SCAN+rVV10 single points on the whole and its two parts in our DFT code (46 atoms): 106 s on 16 vCPUs (AMD EPYC).", "r²SCAN+rVV10 relaxation in our DFT code (145 atoms): 3,609 s on 60 vCPUs (AMD EPYC).", "r²SCAN+rVV10 single point in our DFT code (145 atoms): 162 s on 60 vCPUs (AMD EPYC).", "r²SCAN+rVV10 single points on the whole and its two parts in our DFT code (145 atoms): 123 s on 60 vCPUs (AMD EPYC)."]}